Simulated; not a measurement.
{"material": "C2/c Cu₆Sn₅(100) on Fm-3m Au(110)", "family": "joints between two conductors", "design": {"substrate": "Au", "film": "Cu6Sn5", "fit": 1}, "method": "One abrupt interface between two stoichiometric slabs in vacuum, at 0 K, with the film strained to the substrate. Indices are on the axes of each space group's standard setting. Each crystal was relaxed beforehand in r²SCAN+rVV10 in VASP. The learned potential PET-MAD ranked its faces and endings, and with D3 chose the arrangement, and but for magnetic metals and some other magnets set the film's thinning and inner displacements and each slab's far face, which DFT holds as they are. r²SCAN+rVV10 in our DFT code (PAW, 480 eV, dipole correction) relaxed up to 6 Å on each side of the interface, and the same atoms of each slab alone, for up to three pairs of endings. The values are those of the pair with the highest work of separation less the cost of its two cuts, which is the potential's less what the bare slabs gain in DFT.", "check_against_measurements": {"summary": "The works were compared with published values for 30 pairs. The 6 pairs of solid elements, whose values rest on estimated surface energies, were 0.27 J/m² off (root mean square), but the 24 of a metal on a carbide, nitride or boride, mostly measured as liquid drops and then raised by 28% (the median by which the solid metals' calculated surface energies exceed their liquids' measured surface tensions), were 1.3 J/m² too high on average, and their differences hardly beat predicting none (1.15 against 1.26 J/m²). The work functions of 41 faces, nearly all of elements, were 0.31 eV off, and 0.11 eV too low on average. Works between other compounds, and the distance, are unchecked. About a fifth of the library was added after this comparison: most of its magnets, ordered alloys and semimetals, every crystal of over 24 atoms, and those with Pr, Nd or a noble gas.", "properties": {"work of separation": {"bar": "missed, with an error in a change of 1.18 J/m², against a bar of 0.45 and 1.44 for predicting no change", "least_change_taken_as_resolved": "1.45 J/m²"}, "contact potential": {"bar": "missed, with an error in a change of 0.41 eV, against a bar of 0.30 and 0.82 for predicting no change", "least_change_taken_as_resolved": "0.45 eV"}}}, "warnings": ["Nothing tests how far the two crystals would react in time, or whether this interface could be grown. Other faces, endings or oxygen contents can give very different values."], "caution": "Some of these results are doubtful; see the notes after them.", "substrate": {"formula": "Au", "space_group": "Fm-3m", "lattice_lengths_A": [4.112, 4.112, 4.112], "face": "(110)", "cells_in_the_ending": 1, "outer_planes_before_relaxing": "Au, Au at 1.5 Å, Au at 2.9 Å", "bare_work_function_eV": 5.05}, "film": {"formula": "Cu6Sn5", "space_group": "C2/c", "lattice_lengths_A": [10.944, 7.237, 9.824], "face": "(100)", "cells_in_the_ending": 1, "outer_planes_before_relaxing": "Cu₂Sn₂, Cu₂Sn₂ at 1.1 Å, Cu₂Sn₂ at 2.2 Å", "on_the_relaxed_bare_face": "each element's outermost atom lies at a depth of 0.0 Å for Sn and 0.1 Å for Cu", "note": "The lattice lengths are the unstrained crystal's, and the bare levels the strained film's.", "bare_work_function_eV": 4.58}, "fit": "1 cell of Cu₆Sn₅(100) on 6 of Au(110), with [010] along [1-1-1], in 71.7 Å² and 114 atoms; the film is strained by +2.5% and −1.6% in the plane and −0.2% along its normal", "values": {"work_of_separation_J_per_m2": 2.28, "shortest_distance_across_A": 2.57, "contact_potential_eV": -0.47}, "standard_errors": {}, "definitions": {"work_of_separation_J_per_m2": "The energy to part the interface into two relaxed slabs, with the film still strained.", "shortest_distance_across_A": "The shortest distance between an atom of the substrate and one of the film.", "contact_potential_eV": "The film's work function less the substrate's, on the bare faces that join."}, "search": ["the learned potential PET-MAD, with D3's dispersion, relaxed 30 placings of 3 pairs of endings, and has a work of separation of 2.32 J/m² for this one", "Cu₆Sn₅ ends, before relaxing and in one cell of its face, in Cu₂Sn₂, Cu₂Sn₂ at 1.1 Å, Cu₂Sn₂ at 2.2 Å"], "other_endings": ["in the same DFT with Cu₆Sn₅ ending in Cu₂Sn₂, Cu₄Sn₂ at 1.2 Å, Cu₂Sn₂ at 2.3 Å, which ranks 0.11 J/m² behind: contact potential −0.50 eV and work of separation 2.18 J/m², with a bare work function of 4.55 eV for Cu₆Sn₅ and Cu–Au nearest across (its joined cell's furthest atom, of Au, moved 1.74 Å; less sure, for a rearranged joined cell)", "in the same DFT with Cu₆Sn₅ ending in Cu₂Sn₂, Cu₂Sn₂ at 1.2 Å, Cu₄Sn₂ at 2.3 Å, which ranks 0.16 J/m² behind: contact potential −0.42 eV and work of separation 2.12 J/m², with a bare work function of 4.63 eV for Cu₆Sn₅ and Cu–Au nearest across (its joined cell's furthest atom, of Sn, moved 0.36 Å)"], "bonding": "shortest distance across 2.57 Å (Cu–Au, the film's atom first); contacts within 1.17 times their covalent radii and 0.7 Å of both atoms' shortest: Cu–Au 19.5 per nm² at 2.57–2.94 Å, Sn–Au 18.1 per nm² at 2.67–2.97 Å", "structure": {"cell_A": [[5.815, 4.112, 0.0], [-5.815, 8.223, 0.0], [0.0, 0.0, 40.32]], "symbols": "Au Au Au Au Au Au Au Au Au Au Au Au Au Au Au Au Au Au Au Au Au Au Au Au Au Au Au Au Au Au Au Au Au Au Au Au Au Au Au Au Au Au Au Au Au Au Au Au Sn Sn Cu Cu Cu Cu Cu Cu Sn Sn Cu Cu Sn Sn Cu Cu Sn Sn Sn Sn Cu Cu Sn Sn Cu Cu Cu Cu Cu Cu Sn Sn Cu Cu Sn Sn Cu Cu Sn Sn Sn Sn Cu Cu Sn Sn Cu Cu Cu Cu Cu Cu Sn Sn Cu Cu Sn Sn Cu Cu Sn Sn Sn Sn Cu Cu", "substrate_atoms": 48, "positions_from_the_learned_potential_A": [[-1.45, 6.16, 6.8], [-2.9, 4.11, 8.06], [-1.45, 6.17, 9.65], [-2.91, 4.11, 11.06], [-1.47, 6.18, 12.57], [-2.91, 4.16, 14.06], [-1.51, 6.27, 15.62], [3.4, 6.91, 17.74], [-1.45, 10.28, 6.8], [-2.9, 8.22, 8.06], [-1.45, 10.28, 9.65], [-2.91, 8.22, 11.06], [-1.47, 10.23, 12.57], [-2.95, 8.17, 14.04], [-1.53, 10.11, 15.51], [-3.3, 8.18, 17.07], [1.46, 2.05, 6.8], [-5.81, 8.22, 8.06], [1.46, 2.05, 9.65], [-5.81, 8.22, 11.06], [1.45, 2.05, 12.53], [-0.05, 12.28, 13.94], [1.38, 2.02, 15.38], [5.57, 4.07, 16.74], [1.46, 6.16, 6.8], [0.0, 4.11, 8.06], [1.46, 6.17, 9.65], [0.0, 4.11, 11.06], [1.44, 6.21, 12.59], [-0.02, 4.18, 13.97], [1.38, 6.35, 15.58], [-0.12, 4.11, 16.78], [-4.35, 6.16, 6.8], [0.0, 8.22, 8.06], [-4.36, 6.17, 9.65], [0.0, 8.22, 11.06], [1.45, 10.26, 12.54], [-0.03, 8.21, 14.06], [1.41, 10.19, 15.49], [-0.9, 7.61, 18.1], [-1.45, 2.05, 6.8], [2.91, 4.11, 8.06], [-1.45, 2.05, 9.65], [2.91, 4.11, 11.06], [4.34, 6.18, 12.48], [2.86, 4.09, 13.95], [4.3, 6.18, 15.26], [2.83, 4.23, 16.86], [-0.56, 6.87, 33.51], [3.87, 3.85, 33.52], [-1.42, 9.51, 33.18], [1.69, 5.53, 33.18], [0.34, 0.73, 32.23], [-2.27, 5.06, 32.23], [3.95, 6.15, 32.22], [-2.76, 7.58, 32.22], [0.13, 3.62, 32.41], [0.9, 10.33, 32.42], [2.46, 4.41, 31.13], [-0.62, 8.39, 31.13], [1.77, 7.33, 31.27], [-3.15, 10.02, 31.27], [-4.45, 7.82, 30.22], [-1.54, 3.71, 30.22], [4.8, 5.07, 29.94], [-2.03, 6.41, 29.94], [-0.36, 10.14, 29.24], [0.73, 4.74, 29.24], [3.11, 3.24, 28.99], [0.26, 7.39, 28.99], [2.73, 8.04, 28.07], [-4.14, 9.35, 28.07], [-3.85, 6.68, 28.02], [-0.66, 2.76, 28.02], [-1.88, 10.36, 26.92], [1.03, 6.25, 26.92], [1.53, 3.52, 26.92], [0.53, 8.98, 26.92], [3.63, 5.01, 26.91], [-1.57, 7.49, 26.92], [0.09, 1.7, 25.81], [-3.1, 5.62, 25.81], [-0.68, 4.46, 25.77], [0.38, 11.37, 25.77], [-1.08, 9.19, 24.83], [1.86, 5.11, 24.83], [2.44, 2.38, 24.62], [1.29, 7.75, 24.61], [-2.8, 7.37, 23.82], [4.16, 6.12, 23.82], [0.71, 0.56, 23.6], [-2.23, 4.65, 23.6], [0.3, 5.3, 22.68], [-0.7, 10.72, 22.7], [-0.42, 8.07, 22.62], [2.73, 4.12, 22.64], [-4.23, 7.63, 21.54], [-1.42, 3.49, 21.56], [4.88, 4.85, 21.57], [-1.88, 6.27, 21.56], [1.18, 2.29, 21.56], [1.85, 8.86, 21.45], [3.43, 3.09, 20.38], [0.32, 6.95, 20.45], [2.67, 5.75, 20.33], [-1.93, 8.74, 20.44], [-3.32, 6.62, 19.44], [-0.63, 2.24, 19.59], [0.08, 11.85, 19.37], [-1.21, 4.91, 19.24], [1.46, 8.93, 17.87], [1.55, 2.31, 18.29], [-1.63, 10.26, 18.13], [1.09, 5.92, 18.23]], "relaxed_positions_A": [[-1.45, 6.16, 6.8], [-2.9, 4.11, 8.06], [-1.45, 6.17, 9.65], [-2.91, 4.11, 11.06], [-1.46, 6.19, 12.55], [-2.89, 4.17, 14.04], [-1.47, 6.27, 15.59], [3.41, 6.9, 17.69], [-1.45, 10.28, 6.8], [-2.9, 8.22, 8.06], [-1.45, 10.28, 9.65], [-2.91, 8.22, 11.06], [-1.46, 10.24, 12.55], [-2.92, 8.2, 13.99], [-1.53, 10.15, 15.49], [-3.25, 8.2, 17.01], [1.46, 2.05, 6.8], [-5.81, 8.22, 8.06], [1.46, 2.05, 9.65], [-5.81, 8.22, 11.06], [1.45, 2.06, 12.51], [-0.03, 12.28, 13.89], [1.4, 2.03, 15.34], [5.61, 4.09, 16.71], [1.46, 6.16, 6.8], [0.0, 4.11, 8.06], [1.46, 6.17, 9.65], [0.0, 4.11, 11.06], [1.44, 6.22, 12.57], [-0.01, 4.19, 13.94], [1.43, 6.33, 15.54], [-0.08, 4.11, 16.74], [-4.35, 6.16, 6.8], [0.0, 8.22, 8.06], [-4.36, 6.17, 9.65], [0.0, 8.22, 11.06], [1.46, 10.26, 12.52], [-0.01, 8.23, 14.05], [1.44, 10.24, 15.42], [-0.87, 7.58, 18.13], [-1.45, 2.05, 6.8], [2.91, 4.11, 8.06], [-1.45, 2.05, 9.65], [2.91, 4.11, 11.06], [4.34, 6.18, 12.46], [2.87, 4.1, 13.95], [4.33, 6.16, 15.23], [2.86, 4.23, 16.89], [-0.55, 6.86, 33.49], [3.88, 3.84, 33.5], [-1.41, 9.5, 33.16], [1.69, 5.52, 33.17], [0.35, 0.72, 32.21], [-2.26, 5.05, 32.21], [3.96, 6.14, 32.2], [-2.75, 7.57, 32.2], [0.14, 3.61, 32.4], [0.9, 10.32, 32.4], [2.47, 4.4, 31.11], [-0.62, 8.38, 31.11], [1.78, 7.32, 31.25], [-3.14, 10.01, 31.25], [-4.44, 7.81, 30.2], [-1.53, 3.7, 30.2], [4.81, 5.06, 29.92], [-2.02, 6.4, 29.92], [-0.36, 10.13, 29.22], [0.74, 4.74, 29.22], [3.12, 3.23, 28.97], [0.27, 7.38, 28.97], [2.74, 8.03, 28.05], [-4.13, 9.34, 28.05], [-3.84, 6.67, 28.0], [-0.65, 2.75, 28.0], [-1.87, 10.35, 26.9], [1.04, 6.24, 26.9], [1.53, 3.51, 26.9], [0.54, 8.97, 26.9], [3.64, 5.0, 26.9], [-1.57, 7.48, 26.9], [0.1, 1.69, 25.8], [-3.09, 5.61, 25.8], [-0.67, 4.45, 25.75], [0.39, 11.36, 25.75], [-1.07, 9.18, 24.81], [1.87, 5.1, 24.81], [2.44, 2.37, 24.6], [1.3, 7.74, 24.6], [-2.79, 7.36, 23.8], [4.16, 6.11, 23.8], [0.72, 0.55, 23.58], [-2.22, 4.64, 23.59], [0.3, 5.3, 22.68], [-0.7, 10.71, 22.69], [-0.42, 8.06, 22.61], [2.73, 4.13, 22.62], [-4.25, 7.62, 21.52], [-1.43, 3.53, 21.52], [4.89, 4.83, 21.54], [-1.88, 6.25, 21.54], [1.17, 2.29, 21.56], [1.84, 8.84, 21.46], [3.42, 3.08, 20.39], [0.31, 6.93, 20.46], [2.67, 5.78, 20.34], [-1.98, 8.72, 20.45], [-3.34, 6.64, 19.38], [-0.65, 2.26, 19.57], [0.05, 11.83, 19.32], [-1.26, 4.93, 19.15], [1.46, 8.92, 17.76], [1.51, 2.3, 18.23], [-1.66, 10.19, 18.14], [1.11, 5.9, 18.22]], "largest_force_eV_per_A": 0.021}, "notes_on_the_results": {"warnings": ["The joined cell has rearranged, moving an atom of Au in Au by 1.6 Å, and another search could end elsewhere."]}, "run_times": ["structure search with the learned potential PET-MAD and D3 (114 atoms): 265 s on 16 vCPUs (AMD EPYC).", "r²SCAN+rVV10 relaxation of a slab in our DFT code, 7 runs (48 to 114 atoms): 54 to 258 s each on 16 vCPUs (AMD EPYC, Intel Xeon).", "r²SCAN+rVV10 single point of a slab in our DFT code, 3 runs (114 atoms): 229 to 311 s each on 60 vCPUs (AMD EPYC).", "r²SCAN+rVV10 single point of a slab in our DFT code, 4 runs (48 to 66 atoms): 111 to 222 s each on 16 vCPUs (AMD EPYC, Intel Xeon)."]}